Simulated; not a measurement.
{"fragment": "AlH(Me-amd)", "formula": "AlC4H10N2", "abbreviations": {"Me-amd": "N,N'-dimethylacetamidinate, C4H9N2"}, "face": "RhAl(110)", "about": "Part of a network of reactions for the thermal atomic layer deposition of RhAl on itself. The slab was cut from the crystal at rev-vdW-DF2's lattice (a = 2.990 Å), and is 6.4 Å thick, with its lowest 50% of atoms held and Al and Rh outermost. In rev-vdW-DF2 it had the lowest surface energy of 8 endings of 5 low-index faces that aren't polar, each in its smallest cell, at chemical potentials midway between those of the film's equilibria with its two neighbouring solids. In rev-vdW-DF2's tests of this slab with Cl, CO and an adatom, a finer k-mesh than the energies' moved an energy of adsorption by up to 0.04 eV (2.3%), a wider cell (where the site was the same) by 0.009 eV (0.5%), and more held layers by 0.06 eV (3.7%), where the percentages are of those energies' mean size.", "method": "Plane-wave PAW DFT. rev-vdW-DF2 made the structures and vibrations, from starts that learned potentials proposed, and r²SCAN+rVV10, optB88-vdW and RPBE are single points on those structures. optB88-vdW is close kin to rev-vdW-DF2, so their agreement shows little, and RPBE has no dispersion, so it binds large fragments too weakly. A star marks what is adsorbed. Each fragment is alone in its cell on a clean face, where a film that grows is crowded and rough. Energies are electronic, with no zero-point energy unless they say so. The slab is Al32Rh32, with its lowest 32 atoms held, in a cell of 1.01 nm² by 25 Å, with a dipole correction. Its k-mesh is 2×2 shifted for structures and 3×3 for energies, which are extrapolated from a Gaussian smearing of 0.2 eV. Each energy had a search for lower electronic states. rev-vdW-DF2's also tested for a magnet, and the other methods have spin only where it found one. Free molecules and solids were relaxed in rev-vdW-DF2 too, in cells and meshes of their own, and each method has one cutoff for them and the slab. Atoms count as bonded within 1.22 times the sum of their covalent radii plus 0.1 Å, and hollows of different stacking aren't told apart. Wavenumbers are with the slab held still, so by the reduced mass the stretch of a bond to one of its atoms is too low, by up to about half where that atom is much the lighter.", "search": "The learned potential PET-MAD relaxed 112 starts, which were made by docking it at random sites. It then tried 96 changes to the lowest. Another learned potential relaxed 144 more starts. DFT relaxed 3 of the proposed structures.", "known_errors": ["Against 9 binding energies of H, O and small molecules on Ru, Rh and Ir, derived from measurements, the mean absolute error was 0.33 eV (29% of the mean size) in rev-vdW-DF2, 0.49 (43%) in r²SCAN+rVV10, 0.33 (29%) in optB88-vdW and 0.29 (25%) in RPBE. In rev-vdW-DF2, all of them were too strong. RPBE's error is mostly that of NH₃ and two alkanes, which it binds too weakly or not at all. In rev-vdW-DF2, 7 differences between them of over 0.2 eV (0.61 on average) were 25% off, and 100% had the right sign. So rev-vdW-DF2 missed our pass mark (0.2 eV and 25%, with differences under 50% off and 85% right in sign). Trends between faces are barely tested. No measured case had a halogen, a precursor or a large ligand, or was on Mo or a compound.", "In all 26 whole reactions that were checked against tabulated enthalpies (of metal halides, carbonyls and RuO₄), all four methods put the way from the gaseous precursor to the film too far uphill, by a mean 1.6 to 1.9 eV a molecule (47% to 57% of the mean size). Their spread doesn't show this error, and how it's shared among the steps is unknown.", "A random 75 early fragments were searched again, about three times as hard and from another seed. In rev-vdW-DF2 that found a state over 0.1 eV lower (3% of a mean formation energy) in 6 of them, by at most 0.8 eV. The larger ones among them had had about 50 to 65 starts on PET-MAD, where later ones have 112."], "first_starts_that_became_something_else_on_PET-MAD": {"Al(Me-amd)* + H*": 18}, "formation_energy_eV": {"reaction": "Al(solid) + 4 CH4(g) + 2 NH3(g) → AlH(Me-amd)* + 6 H2(g)", "rev-vdW-DF2": 1.15, "r²SCAN+rVV10": 1.43, "optB88-vdW": 0.97, "RPBE": 2.78, "range": "1.81 eV, 114% of their mean size (0.46 eV without RPBE)", "signs": "agree"}, "in_rev-vdW-DF2": {"bonded": "Al to 2 Al and 2 Rh; H to 1 Rh", "bonds_to_the_slab_Å": {"Al1–Rh(s)": [2.44, 2.52], "Al1–Al(s)": [2.96, 2.96], "H17–Rh(s)": [1.65]}, "own_bonds_Å": {"Al1–N6": 1.93, "C2–N6": 1.45, "Al1–C7": 2.35, "N6–C7": 1.34, "C7–C8": 1.49, "Al1–N12": 1.93, "C7–N12": 1.34, "N12–C13": 1.45, "Al1–H17": 1.99}, "bader_charge_e": 0.94, "bader_charges_e": {"Al1": 2.11, "C2": 0.37, "N6": -1.37, "C7": 0.98, "C8": 0.02, "N12": -1.37, "C13": 0.37}, "work_function_eV": {"clean": 5.05, "with_it": 3.48}, "d_band_centre_of_the_bonded_atoms_when_clean_eV": -1.61, "largest_move_of_a_slab_atom_Å": 0.18, "wavenumbers_cm-1": "20i 27 43 59 77 87 105 110 132 153 196 232 258 271 281 331 506 557 580 589 657 799 936 1009 1065 1086 1105 1127 1140 1255 1347 1385 1404 1419 1427 1441 1442 1444 1447 1496 1513 1720 2891 2894 2938 2944 2948 3000 3000 3013 3053", "structure_Å": "Al1 0.00 0.00 1.91; C2 -2.13 1.23 3.97; H3 -1.89 1.99 4.73; H4 -2.61 1.74 3.13; H5 -2.88 0.53 4.40; N6 -0.96 0.54 3.49; C7 -0.15 -0.22 4.24; C8 -0.31 -0.49 5.70; H9 0.66 -0.49 6.21; H10 -0.97 0.25 6.17; H11 -0.76 -1.49 5.85; N12 0.82 -0.76 3.48; C13 1.81 -1.69 3.95; H14 1.36 -2.60 4.39; H15 2.48 -1.24 4.71; H16 2.44 -2.01 3.10; H17 1.14 1.61 1.62; Al(s) -1.73 1.34 -0.08; Al(s) 1.84 -1.18 -0.08; Rh(s) -0.78 -1.10 -0.12; Rh(s) 0.94 1.33 0.00"}, "run_times": ["a search for a fragment's poses with the learned potential PET-MAD (81 atoms): 519 s on 16 vCPUs (Intel Xeon).", "relaxations with a learned potential, and not DFT (81 atoms): 26 s on one shared H100.", "rev-vdW-DF2 relaxation of a slab, 4 runs (64 to 81 atoms): 21 to 164 s each on 16 vCPUs (AMD EPYC).", "rev-vdW-DF2 single point on a slab, with a search for lower electronic states, 3 runs (64 to 81 atoms): 12 to 156 s each on 16 vCPUs (AMD EPYC).", "r²SCAN+rVV10 single point on a slab, with a search for lower electronic states, 2 runs (64 to 81 atoms): 72 to 138 s each on 16 vCPUs (AMD EPYC, Intel Xeon).", "optB88-vdW single point on a slab, with a search for lower electronic states, 2 runs (64 to 81 atoms): 21 to 87 s each on 16 vCPUs (AMD EPYC, Intel Xeon).", "RPBE single point on a slab, with a search for lower electronic states, 2 runs (64 to 81 atoms): 18 to 69 s each on 16 vCPUs (AMD EPYC, Intel Xeon).", "rev-vdW-DF2 force constants of an adsorbate by finite differences in the DFT code, 3 runs (81 atoms): 291 to 591 s each on 16 vCPUs (AMD EPYC, Intel Xeon)."]}